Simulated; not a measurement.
{"formula": "Ca7NbSi2N9", "space_group": "P2_1/m", "property": "surface energy and band edges", "of": {"face": "(0 1 0)", "termination": "Ca, with 2 Ca at 0.22 Å beneath it as cut"}, "method": {"name": "r²SCAN on a slab, with HSE06 for the band edges that are marked so", "program": "dft", "known_error": "In our tests on ten faces, ionisation energies were on average 0.4 eV off in HSE06 and 0.8 in r²SCAN, and up to 1.1 and 1.7 too low (MgO), and seven faces' affinities 0.3 and 0.4 eV off on average, and up to 0.9 and 1.2; the surface energy is untested."}, "notes": ["The band edges are the crystal's own, and leave out the face's states in the gap.", "The cut breaks 22.2 Ca–N (2.34 to 2.76 Å) bonds per nm², for the two new faces together.", "The slab is bare and stoichiometric. A learned potential (PET-OMat) chose its cut and starting positions, from which r²SCAN relaxed it, with its middle held. A reconstruction may have been missed.", "The remaining notes are on the crystal's structure and ground state.", "The gap in r²SCAN is typically 20 to 30% too narrow, by our tests."], "caution": "Some of these results are doubtful; see the notes after them.", "values": {"surface_energy_J_per_m2": 1.53, "ionisation_energy_eV": 2.74, "electron_affinity_eV": 0.33, "ionisation_energy_hse06_eV": 3.14, "electron_affinity_hse06_eV": -0.02, "gap_at_face_eV": 1.66, "empty_surface_states_below_conduction_bottom_eV": 0.75, "tensile_surface_stress_averaged_over_directions_N_per_m": 0.8, "outer_atoms_move_out_from_slab_middle_A": {"Ca": -0.27}}, "structure": {"cell": {"a": 6.022, "b": 9.885, "c": 8.964, "beta": 92}, "sites": [["Ca", "2e", 0.0902, 0.25, 0.1987], ["Ca", "4f", 0.0691, 0.5781, 0.1691], ["Ca", "4f", 0.2488, 0.078, 0.5049], ["Ca", "4f", 0.4321, 0.5558, 0.8336], ["Nb", "2e", 0.7204, 0.25, 0.438], ["Si", "2e", 0.324, 0.25, 0.938], ["Si", "2e", 0.5411, 0.25, 0.7223], ["N", "2e", 0.2467, 0.25, 0.7412], ["N", "2e", 0.4431, 0.25, 0.3332], ["N", "2e", 0.62, 0.25, 0.9158], ["N", "4f", 0.1155, 0.5986, 0.6575], ["N", "4f", 0.2327, 0.1007, 0.0181], ["N", "4f", 0.3664, 0.6098, 0.3695]], "relaxed_in": "r²SCAN", "starting_structure": "a calculated one from the Materials Project", "slab": {"atoms": 114, "thickness_A": 29.7, "surface_cell": {"a": 6.02, "b": 8.96, "gamma": 92.0}}}, "ground_state": {"method": "r²SCAN", "program": "dft", "energy_above_hull_meV_per_atom": 0, "magnetic_order": "none"}, "notes_on_the_results": {"notes": ["The lowest of the face's empty states lies only 1.08 eV under the vacuum level, and so may reach well outside the face.", "Another cut of this face gives 1.7 J/m²."]}, "run_times": {"this_property": ["The learned potential PET-OMat, first guess at the structure, which DFT may not use (38 atoms): 13 s on 4 vCPUs (AMD EPYC).", "The learned potential PET-OMat, screening and relaxations of candidate slabs, 4 runs: from 90 s (at most 128 atoms, 1 face) to 12 min (at most 128 atoms, 13 faces) on 16 vCPUs (AMD EPYC), summing to 23 min.", "r²SCAN relaxation in a fixed cell, 8 runs (cell with vacuum): from 26 s (76 atoms, 6 k-points, 8 steps) to 2.9 min (190 atoms, 4 k-points, 6 steps) on 16 vCPUs (AMD EPYC), summing to 12 min.", "r²SCAN single point, 15 runs: from 12 s (38 atoms, 30 k-points) to 1.9 min (190 atoms, 6 k-points, cell with vacuum) on 16 vCPUs (AMD EPYC), summing to 12 min.", "r²SCAN single point (38 atoms, 24 k-points): 36 s on 4 vCPUs (AMD EPYC).", "r²SCAN single point with band energies, 5 runs: from 11 s (38 atoms, 24 k-points, bands at 1 k-point) to 4.2 min (190 atoms, 4 k-points, bands at 14 k-points, cell with vacuum) on 16 vCPUs (AMD EPYC), summing to 14 min.", "r²SCAN single point with band energies (38 atoms, 16 k-points, bands at 1 k-point): 25 s on 4 vCPUs (AMD EPYC).", "HSE06 single point with band energies (38 atoms, 24 k-points, bands at 2 k-points): 44 s on 32 vCPUs (AMD EPYC).", "HSE06 single point, 4 runs (cell with vacuum): from 89 s (76 atoms, 4 k-points) to 5.3 min (114 atoms, 4 k-points) on 16 vCPUs (AMD EPYC), summing to 13 min.", "Together these used 20 vCPU-hours.", "These runs were for 4 cuts of its faces together."]}}